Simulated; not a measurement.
{"title": "Electromigration barriers: the Si vacancy on Ta2Si(211)", "crystal": {"formula": "Ta2Si", "structure": "CuAl2 type", "space group": "I4/mcm (140)", "r²SCAN conventional cell's edges in Å, and its angles": [6.166, 6.166, 5.051, 90.0, 90.0, 90.0]}, "face": "A bare cut whose top atoms have shifted to the lowest form that was found within its own cell. The learned potentials PET-MAD and PET-OMat searched each of this plane's 5 cuts for such forms, and DFT relaxed their lowest few. Such a form can have a whole layer shifted, or atoms exchanged. Another cut was the lowest before that search, but in deeper slabs this form lies 0.17 J/m² (about 6% of the plane's surface energy) under it in r²SCAN. The lower one is richer in Si, so their order is that for a stoichiometric bulk's chemical potentials at 300 °C, and can reverse in a bulk that is short of Si. There was no search for a wider reconstruction. It has Si outermost. Of the 5 densest lattice planes that were compared, this had the lowest r²SCAN surface energy, as the mean of an ideal cut's two sides. Those cuts are all between whole layers. A face with only part of its top layer wasn't among them, and can be lower.", "method": "Plane-wave PAW DFT, in a periodic slab of 75 atoms, 9.5 Å thick, with its lowest layers held, about 15 Å of vacuum and a dipole correction, at the perfect crystal's lattice at 0 K, with no spin–orbit coupling or zero-point energy. The learned potential PET-MAD proposed the starting structures, and gives none of the values. Structures and vibrations are r²SCAN's, without spin, with 0.25 eV of Gaussian smearing and k-points about 0.24 Å⁻¹ apart. Energies are single points on an interpolated mesh that is twice as fine, extrapolated from 0.15 eV of smearing to none, each with a search for lower electronic and magnetic states at 0.42 Å⁻¹. PBEsol and RPBE take those structures, scaled to their own volumes of the crystal. The smooth cutoff's middle is 360 eV in r²SCAN and 360 eV in the others. The vibrations of the saddle of hop 2 were run separately, in 7 minutes on an H100, and aren't among its listed runs.", "lab_check": "This method missed its lab check. The main method differed from 11 measured barriers of a metal's own adatom, on faces of Al, Cu, Ir, Rh and W, by 22% on average (9 too high), and gave no value for 1 more. Our limit for passing is 20%. Vacancies, formation energies and compounds' faces are unchecked.", "our_tests": "In r²SCAN, on pure metals, larger slabs moved 47 defects' easiest barriers on average by 5% of their mean size (0.29 eV at most, and 8 by over 10%), their formation energies by 10% (0.22 eV, and 22), and 39 activation energies by 4% (0.28 eV, and 7). Denser k-points moved barriers and activation energies by under 1% on average, and δD's prefactor by up to twofold. Compounds' faces weren't tested so. A search can miss a lower form or route. ", "about": "As this defect travels it carries 1 Si atom the other way. A migration barrier is the highest saddle of the lowest route found on which the defect advances without end, over the lowest form that has the same atoms, which needn't lie on that route. How much it carries depends on its number too, so the activation energy adds its formation energy, with atoms taken from or given to the bulk. That is an effective energy at 300 °C, with the chemical potentials that the bulk's single defects set at the exact composition. δD is its number per area in equilibrium, with its vibrations' entropy, times its diffusion coefficient and an atom's volume, on a terrace with no steps or thermal expansion. Neither δD nor the activation energy is given where it forms for under 0.15 eV in this slab, since a face with so cheap a defect wouldn't stay in this form. Rates are from classical harmonic transition-state theory, with the forms in equilibrium with each other, and are poor for barriers under about 0.15 eV. All methods use r²SCAN's vibrations of all the free atoms, in which any mode under 0.7 THz counts as that, but for a saddle's unstable one. Diffusion is that of a walk on the listed hops. A hop with no prefactor of its own takes that of r²SCAN's limiting one, and a form with no vibrations of its own takes the entropy of r²SCAN's lowest. The walk's count of parallel paths can be threefold off. The temperatures stand for a working chip, an accelerated test and the hottest step in making its wiring, at zero pressure. The current's force isn't calculated here. Lengths are in Å, volumes in Å³, charges in e and moments in μB. Bader charges are rough, and are left out where the program found their basins unstable.", "search": {"about": "The potential tried hops of near atoms of either element into an empty site, and of two in a chain where one alone fell back. The defect had to stay within about 5 Å across, with at most three further misplaced atoms or empty sites, and no deeper than 1.6 Å. That width left out its displaced neighbours. It sought no saddle over 7 eV. r²SCAN screened the likely hops by single points, and refined the lowest routes by climbing-image elastic bands.", "on the potential": {"forms": 8, "elastic bands": 17}, "in r²SCAN": {"single points": 9, "relaxations": 6, "elastic bands": 10}}, "supercell": [[8.8367, 7.8737, 0.0], [-6.2795, 7.8737, 0.0], [0.0, 0.0, 25.0]], "top layers of the clean face, in r²SCAN": {"Si": {"mean Bader charge": -0.94}, "Ta": {"mean Bader charge": 0.76}}, "forms, with energies over each method's lowest": [{"form": 1, "energy, eV": {"r²SCAN": 0.0, "PBEsol": 0.0, "RPBE": 0.0}, "in r²SCAN": {"parts": [{"part": "Si vacancy", "site's depth under the top": 0.0, "neighbours": {"Ta": "2 at 2.45, 1 at 3.00, 1 at 3.04"}, "neighbours in the perfect cell": {"Ta": "1 at 2.49, 1 at 2.53, 1 at 2.79, 1 at 2.80"}, "neighbours' mean Bader charges": {"Ta": 0.56}}], "structure": {"elements, in order": "Si12Ta24Si14Ta24", "positions": [[-0.633, 3.9188, 6.5], [0.633, 5.7386, 7.7102], [1.899, 7.5584, 8.9204], [-1.8738, 9.3781, 10.1305], [-1.8738, 11.7925, 6.5], [5.6717, 5.7386, 7.7102], [6.9377, 7.5584, 8.9204], [3.1649, 9.3781, 10.1305], [3.1649, 11.7925, 6.5], [-4.4057, 5.7386, 7.7102], [-3.1397, 7.5584, 8.9204], [-0.633, 1.5044, 10.1305], [-4.425, 8.1702, 6.7092], [3.1524, 6.156, 7.0825], [1.8864, 3.5013, 7.1277], [-1.8544, 9.3607, 7.5009], [-0.6523, 3.9361, 9.1296], [1.8864, 1.9219, 9.5028], [-0.6204, 7.1409, 9.5481], [1.9183, 5.1267, 9.9213], [0.6137, 8.1702, 6.7092], [1.9116, 14.0297, 7.0825], [0.6456, 11.375, 7.1277], [3.1843, 9.3607, 7.5009], [4.3864, 3.9361, 9.1296], [0.6456, 9.7956, 9.5028], [4.4183, 7.1409, 9.5481], [0.6775, 13.0004, 9.9213], [5.6524, 8.1702, 6.7092], [-1.8863, 6.156, 7.0825], [5.6843, 11.375, 7.1277], [-0.6136, 1.487, 7.5009], [3.1456, 11.8098, 9.1296], [5.6843, 9.7956, 9.5028], [-5.6591, 7.1409, 9.5481], [-3.1204, 5.1267, 9.9213], [0.606, 3.3418, 11.3441], [1.9136, 5.1356, 12.5605], [3.1509, 7.0004, 13.9896], [0.6654, 1.036, 15.0526], [-0.6306, 11.1991, 11.3477], [0.6441, 13.0184, 12.5769], [1.9096, 14.9333, 13.9705], [-0.5864, 8.7225, 15.0572], [-0.5141, 12.5749, 15.9831], [4.4014, 11.2095, 11.3411], [-3.1821, 5.1685, 12.5458], [-1.8915, 6.9897, 13.9785], [4.435, 8.8033, 15.043], [4.3541, 12.6114, 15.985], [1.8876, 7.5642, 11.5928], [-0.6477, 5.6181, 11.9508], [3.1153, 2.8818, 11.9696], [0.6433, 0.8881, 12.3599], [0.5752, 3.3614, 13.9549], [-3.1424, 9.2979, 14.2676], [0.6252, 6.479, 14.2954], [3.3581, 4.4973, 14.6397], [6.9284, 7.5913, 11.5746], [4.3912, 5.6298, 11.9418], [1.892, 10.7619, 11.9718], [-0.5935, 8.6943, 12.3363], [-0.5793, 11.0811, 13.9843], [1.8567, 9.2474, 14.2107], [5.6789, 6.6162, 14.3176], [1.9265, 12.4837, 14.7834], [-3.1564, 7.6019, 11.5753], [3.1189, 13.5104, 11.9354], [-1.9186, 2.903, 11.9694], [4.4416, 8.7015, 12.3319], [4.3811, 11.1325, 13.9596], [6.9122, 9.3226, 14.244], [-4.4213, 6.642, 14.2928], [-2.0771, 4.5083, 14.7446]]}}}, {"form": 2, "energy, eV": {"r²SCAN": 0.44, "PBEsol": 0.37, "RPBE": 0.38}, "in r²SCAN": {"parts": [{"part": "Si vacancy", "site's depth under the top": 0.0}, {"part": "Si vacancy", "site's depth under the top": 0.0}, {"part": "Si adatom", "height over the top": 0.15, "straight beneath": "no atom", "neighbours": {"Si": "1 at 2.39", "Ta": "1 at 2.57, 1 at 2.60, 1 at 2.65"}}], "the parts' distances from each other": [5.04, 4.28, 2.43]}}, {"form": 3, "energy, eV": {"r²SCAN": 0.65, "PBEsol": 0.59, "RPBE": 0.57}, "in r²SCAN": {"parts": [{"part": "Si vacancy", "site's depth under the top": 0.0}, {"part": "Si vacancy", "site's depth under the top": 0.0}, {"part": "Si adatom", "height over the top": 0.12, "straight beneath": "no atom", "neighbours": {"Si": "1 at 2.46", "Ta": "1 at 2.54, 1 at 2.60, 1 at 2.63"}}], "the parts' distances from each other": [5.04, 4.2, 2.23]}}, {"form": 4, "energy, eV": {"r²SCAN": 1.1, "PBEsol": 1.14, "RPBE": 1.02}, "in r²SCAN": {"parts": [{"part": "Si vacancy", "site's depth under the top": 1.0}]}}, {"form": 5, "energy, eV": {"r²SCAN": 1.59, "PBEsol": 1.63, "RPBE": 1.42}, "in r²SCAN": {"parts": [{"part": "Si vacancy", "site's depth under the top": 1.0}, {"part": "Si vacancy", "site's depth under the top": 0.0}, {"part": "Si adatom", "height over the top": 0.06, "straight beneath": "no atom", "neighbours": {"Ta": "2 at 2.50, 1 at 2.61"}}], "the parts' distances from each other": [3.91, 2.6, 2.22]}}, {"form": 6, "energy, eV": {"r²SCAN": 2.22, "PBEsol": 2.12, "RPBE": 2.05}, "in r²SCAN": {"parts": [{"part": "Si vacancy", "site's depth under the top": 1.0}, {"part": "Si vacancy", "site's depth under the top": 0.0}, {"part": "Si adatom", "height over the top": -0.11, "straight beneath": "Si, 2.3 down", "neighbours": {"Si": "1 at 2.27", "Ta": "1 at 2.71, 2 at 2.83, 1 at 3.05"}}], "the parts' distances from each other": [4.37, 2.47, 3.57]}}], "hops, with energies likewise": [{"hop": 1, "from form": 1, "to form": 3, "moves": ["Si goes 2.3 Å, from Si's site to off the sites"], "saddle, eV": {"r²SCAN": 1.12, "PBEsol": 1.01, "RPBE": 0.99}}, {"hop": 2, "from form": 1, "to form": 2, "moves": ["Si goes 2.47 Å, from Si's site to off the sites"], "saddle, eV": {"r²SCAN": 1.27, "PBEsol": 1.18, "RPBE": 1.13}, "r²SCAN Vineyard prefactor from form 1, THz": 29.0}, {"hop": 3, "from form": 2, "to form": 3, "moves": ["Si goes 2.5 Å"], "saddle, eV": {"r²SCAN": 1.43, "PBEsol": 1.32, "RPBE": 1.27}, "r²SCAN Vineyard prefactor from form 1, THz": 15.0}, {"hop": 4, "from form": 4, "to form": 5, "moves": ["Si goes 2.13 Å, from Si's site to off the sites"], "saddle, eV": {"r²SCAN": 1.81, "PBEsol": 1.84, "RPBE": 1.63}}, {"hop": 5, "from form": 1, "to form": 5, "moves": ["Si goes 2.51 Å, from Si's site to off the sites"], "saddle, eV": {"r²SCAN": 2.15, "PBEsol": 2.1, "RPBE": 1.95}}, {"hop": 6, "from form": 6, "to form": 1, "moves": ["Si goes 2.42 Å, from off the sites to Si's site"], "saddle, eV": {"r²SCAN": 2.39, "PBEsol": 2.27, "RPBE": 2.19}}, {"hop": 7, "from form": 4, "to form": 6, "moves": ["Si goes 3.53 Å, from Si's site to off the sites"], "saddle, eV": {"r²SCAN": 2.66, "PBEsol": 2.59, "RPBE": 2.41}, "r²SCAN Vineyard prefactor from form 1, THz": 41.0}], "directions": {"along [-111]": {"the hops in one period of r²SCAN's route, each in some orientation and sense": [3, 1, 2], "limiting hop": {"r²SCAN": 3, "PBEsol": 3, "RPBE": 3}, "migration barrier, eV": {"r²SCAN": 1.43, "PBEsol": 1.32, "RPBE": 1.27, "spread": "0.16 eV, or 12% of their mean size"}, "activation energy, with its formation, eV": {"r²SCAN": 1.76, "PBEsol": 1.5, "RPBE": 1.61, "spread": "0.25 eV, or 16% of their mean size"}, "rates": {"r²SCAN unstable mode, i THz": 3.9, "r²SCAN Vineyard prefactor from form 1, in the fixed cell, THz": 15.0, "log10 of the passages over one such saddle each way, per second, over the number of defects in the lowest form": {"100 °C": {"r²SCAN": -6.1, "PBEsol": -4.7, "RPBE": -4.0, "spread": 2.1}, "300 °C": {"r²SCAN": 0.6, "PBEsol": 1.5, "RPBE": 2.0, "spread": 1.4}, "400 °C": {"r²SCAN": 2.5, "PBEsol": 3.3, "RPBE": 3.6, "spread": 1.1}}}, "log10 of the defect's own diffusion coefficient at 300 °C, in cm²/s": {"r²SCAN": -14.0, "PBEsol": -13.1, "RPBE": -12.6}, "log10 of δD, in cm³/s": {"100 °C": {"r²SCAN": -33.6, "PBEsol": -30.2, "RPBE": -31.6, "spread": 3.4}, "300 °C": {"r²SCAN": -25.3, "PBEsol": -23.1, "RPBE": -24.0, "spread": 2.2}, "400 °C": {"r²SCAN": -23.0, "PBEsol": -21.2, "RPBE": -21.9, "spread": 1.8}}, "limiting saddle, in r²SCAN": {"moving atoms": [{"element": "Si", "off the straight line": 0.14, "neighbours": {"Ta": "1 at 2.47, 1 at 2.49", "Si": "1 at 3.30, 1 at 3.43"}, "Bader charge": -0.52}], "structure": {"elements, in order": "Si12Ta24Si14Ta24", "positions": [[-0.633, 3.9188, 6.5], [0.633, 5.7386, 7.7102], [1.899, 7.5584, 8.9204], [-1.8738, 9.3781, 10.1305], [-1.8738, 11.7925, 6.5], [5.6717, 5.7386, 7.7102], [6.9377, 7.5584, 8.9204], [3.1649, 9.3781, 10.1305], [3.1649, 11.7925, 6.5], [-4.4057, 5.7386, 7.7102], [-3.1397, 7.5584, 8.9204], [-0.633, 1.5044, 10.1305], [-4.425, 8.1702, 6.7092], [3.1524, 6.156, 7.0825], [1.8864, 3.5013, 7.1277], [-1.8544, 9.3607, 7.5009], [-0.6523, 3.9361, 9.1296], [1.8864, 1.9219, 9.5028], [-0.6204, 7.1409, 9.5481], [1.9183, 5.1267, 9.9213], [0.6137, 8.1702, 6.7092], [1.9116, 14.0297, 7.0825], [0.6456, 11.375, 7.1277], [3.1843, 9.3607, 7.5009], [4.3864, 3.9361, 9.1296], [0.6456, 9.7956, 9.5028], [4.4183, 7.1409, 9.5481], [0.6775, 13.0004, 9.9213], [5.6524, 8.1702, 6.7092], [-1.8863, 6.156, 7.0825], [5.6843, 11.375, 7.1277], [-0.6136, 1.487, 7.5009], [3.1456, 11.8098, 9.1296], [5.6843, 9.7956, 9.5028], [-5.6591, 7.1409, 9.5481], [-3.1204, 5.1267, 9.9213], [0.6074, 3.3293, 11.3467], [1.866, 5.1646, 12.5034], [3.142, 7.0461, 14.0029], [0.6262, 0.9833, 15.0578], [-0.6311, 11.21, 11.3563], [0.6476, 12.9981, 12.5735], [1.8974, 14.8956, 14.0005], [-0.5631, 8.7787, 15.0692], [-3.1647, 10.6539, 16.2732], [4.4032, 11.2048, 11.3365], [-3.1823, 5.1637, 12.5485], [-1.8695, 6.956, 13.9798], [4.452, 8.7498, 15.0587], [4.445, 12.5655, 15.987], [1.8776, 7.6001, 11.5873], [-0.6667, 5.6046, 11.9341], [3.1176, 2.9197, 11.9801], [0.6324, 0.8548, 12.3625], [0.6013, 3.3564, 13.9545], [-3.1469, 9.1981, 14.2498], [0.6416, 6.4944, 14.2945], [3.2132, 4.5607, 14.5615], [6.9283, 7.571, 11.5945], [4.3879, 5.6474, 11.9319], [1.8811, 10.7569, 11.9682], [-0.588, 8.718, 12.3646], [-0.618, 11.1522, 13.9815], [1.8586, 9.2833, 14.2665], [5.6411, 6.4953, 14.2967], [2.0878, 12.3937, 14.6555], [-3.1484, 7.6073, 11.5905], [3.1169, 13.5092, 11.938], [-1.9137, 2.9019, 11.9696], [4.4472, 8.6977, 12.3321], [4.4302, 11.0847, 13.9595], [6.9075, 9.2819, 14.2377], [-4.4267, 6.5968, 14.3166], [-2.0189, 4.4788, 14.7244]]}}}, "across [-111]": {"the hops in one period of r²SCAN's route, each in some orientation and sense": [7, 6, 5, 4], "limiting hop": {"r²SCAN": 7, "PBEsol": 7, "RPBE": 7}, "migration barrier, eV": {"r²SCAN": 2.66, "PBEsol": 2.59, "RPBE": 2.41, "spread": "0.25 eV, or 10% of their mean size"}, "activation energy, with its formation, eV": {"r²SCAN": 2.99, "PBEsol": 2.77, "RPBE": 2.75, "spread": "0.23 eV, or 8% of their mean size"}, "rates": {"r²SCAN unstable mode, i THz": 2.5, "r²SCAN Vineyard prefactor from form 1, in the fixed cell, THz": 41.0, "log10 of the passages over one such saddle each way, per second, over the number of defects in the lowest form": {"100 °C": {"r²SCAN": -22.3, "PBEsol": -21.4, "RPBE": -19.0, "spread": 3.3}, "300 °C": {"r²SCAN": -9.8, "PBEsol": -9.2, "RPBE": -7.6, "spread": 2.2}, "400 °C": {"r²SCAN": -6.3, "PBEsol": -5.8, "RPBE": -4.4, "spread": 1.9}}}, "log10 of the defect's own diffusion coefficient at 300 °C, in cm²/s": {"r²SCAN": -24.0, "PBEsol": -23.4, "RPBE": -21.8}, "log10 of δD, in cm³/s": {"100 °C": {"r²SCAN": -49.3, "PBEsol": -46.5, "RPBE": -46.2, "spread": 3.1}, "300 °C": {"r²SCAN": -35.3, "PBEsol": -33.4, "RPBE": -33.2, "spread": 2.1}, "400 °C": {"r²SCAN": -31.4, "PBEsol": -29.8, "RPBE": -29.6, "spread": 1.8}}, "limiting saddle, in r²SCAN": {"moving atoms": [{"element": "Si", "off the straight line": 0.27, "neighbours": {"Si": "1 at 2.42", "Ta": "2 at 2.54"}, "Bader charge": -0.42}], "structure": {"elements, in order": "Si12Ta24Si14Ta24", "positions": [[-0.633, 3.9188, 6.5], [0.633, 5.7386, 7.7102], [1.899, 7.5584, 8.9204], [-1.8738, 9.3781, 10.1305], [-1.8738, 11.7925, 6.5], [5.6717, 5.7386, 7.7102], [6.9377, 7.5584, 8.9204], [3.1649, 9.3781, 10.1305], [3.1649, 11.7925, 6.5], [-4.4057, 5.7386, 7.7102], [-3.1397, 7.5584, 8.9204], [-0.633, 1.5044, 10.1305], [-4.425, 8.1702, 6.7092], [3.1524, 6.156, 7.0825], [1.8864, 3.5013, 7.1277], [-1.8544, 9.3607, 7.5009], [-0.6523, 3.9361, 9.1296], [1.8864, 1.9219, 9.5028], [-0.6204, 7.1409, 9.5481], [1.9183, 5.1267, 9.9213], [0.6137, 8.1702, 6.7092], [1.9116, 14.0297, 7.0825], [0.6456, 11.375, 7.1277], [3.1843, 9.3607, 7.5009], [4.3864, 3.9361, 9.1296], [0.6456, 9.7956, 9.5028], [4.4183, 7.1409, 9.5481], [0.6775, 13.0004, 9.9213], [5.6524, 8.1702, 6.7092], [-1.8863, 6.156, 7.0825], [5.6843, 11.375, 7.1277], [-0.6136, 1.487, 7.5009], [3.1456, 11.8098, 9.1296], [5.6843, 9.7956, 9.5028], [-5.6591, 7.1409, 9.5481], [-3.1204, 5.1267, 9.9213], [0.607, 3.335, 11.316], [1.887, 5.1549, 12.5631], [3.1582, 7.0545, 13.9813], [0.7415, 4.6062, 15.979], [-0.627, 11.2115, 11.3376], [0.6171, 13.0373, 12.5694], [1.9126, 14.8959, 13.85], [-0.6112, 8.7956, 15.0363], [-0.7863, 12.541, 15.9871], [4.4028, 11.2096, 11.3411], [-3.137, 5.1391, 12.5627], [-1.8823, 6.9899, 14.0047], [4.4672, 8.9054, 15.0454], [2.582, 14.3804, 16.1163], [1.8891, 7.5949, 11.584], [-0.6524, 5.6222, 11.9503], [3.14, 2.9131, 11.9602], [0.6485, 0.8772, 12.4085], [0.6251, 3.2623, 13.8897], [-3.1994, 9.2328, 14.0951], [0.6414, 6.5972, 14.3504], [3.1469, 4.6011, 14.7738], [6.9027, 7.5966, 11.5543], [4.3828, 5.6469, 11.9481], [1.8833, 10.7776, 11.9737], [-0.6044, 8.6941, 12.3324], [-0.7074, 11.1102, 13.9433], [1.8637, 9.3021, 14.2319], [5.6712, 6.6353, 14.3606], [1.6923, 12.4016, 14.8126], [-3.1603, 7.5716, 11.5976], [3.1567, 13.4725, 11.9508], [-1.9336, 2.8828, 11.9606], [4.443, 8.7545, 12.3589], [4.3737, 11.2331, 13.9543], [6.93, 9.3249, 14.2524], [-4.4255, 6.4903, 14.3497], [-1.6962, 4.479, 14.6264]]}}}}, "for reference, copper's vacancy on (111), calculated alike": {"migration barrier, eV": {"r²SCAN": 0.74, "PBEsol": 0.75, "RPBE": 0.63}, "activation energy, with its formation, eV": {"r²SCAN": 1.61, "PBEsol": 1.68, "RPBE": 1.35}}, "doubts": ["Some of these results are doubtful; see the notes after them."], "notes_on_the_results": {"doubts": ["In r²SCAN the Si adatom on (211) forms for under 0.15 eV, so in equilibrium this face wouldn't stay in this form."]}, "run_times": ["r²SCAN relaxation of the crystal, and its stresses in each functional, in the DFT code (6 atoms): 77 s on 16 vCPUs (AMD EPYC).", "r²SCAN relaxation of the clean face in the DFT code (25 atoms): 36 s on 16 vCPUs (Intel Xeon 6975P-C).", "r²SCAN relaxation, 7 runs (74 to 75 atoms): 11 to 15 s each on one H100.", "r²SCAN single point, with a search for lower electronic states, in the DFT code (75 atoms): 59 s on one H100.", "PBEsol single point, with a search for lower electronic states, in the DFT code (75 atoms): 20 s on one H100.", "RPBE single point, with a search for lower electronic states, in the DFT code (75 atoms): 15 s on one H100.", "r²SCAN vibrations in the DFT code (75 atoms): 133 s on one H100.", "search for forms and paths on a learned potential (74 atoms): 354 s on 16 vCPUs (AMD EPYC).", "r²SCAN single points on proposed structures in the DFT code, 2 runs (74 atoms): 13 to 23 s each on one H100.", "r²SCAN climbing-image elastic band in the DFT code, 10 runs (74 atoms): 31 to 68 s each on one H100.", "r²SCAN single point, with a search for lower electronic states, in the DFT code, 13 runs (74 atoms): 577 to 5,169 s each on 16 vCPUs (AMD EPYC, Intel Xeon).", "PBEsol single point, with a search for lower electronic states, in the DFT code, 13 runs (74 atoms): 148 to 512 s each on 16 vCPUs (AMD EPYC, Intel Xeon).", "RPBE single point, with a search for lower electronic states, in the DFT code, 13 runs (74 atoms): 144 to 679 s each on 16 vCPUs (AMD EPYC, Intel Xeon).", "r²SCAN vibrations, for some of the atoms, in the DFT code, 3 runs (74 atoms): 3,327 to 9,004 s each on 16 vCPUs (AMD EPYC, Intel Xeon).", "r²SCAN vibrations, for some of the atoms, in the DFT code, 6 runs (74 atoms): 122 to 151 s each on one H100."]}